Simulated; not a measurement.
{"formula": "RbZn2(HPO4)(PO4)", "space_group": "P-1", "property": "point defect", "of": {"defect": "V on Zn's site", "site": ["Zn", "2i", 0.3094, 0.3887, 0.8883]}, "method": {"name": "r²SCAN supercell at one k-point, searched from several starting structures in PBEsol, relaxed in VASP, given its energies by single points in our DFT code, corrected for its size, and set against HSE06's band edges", "program": "VASP 6.6.1 for the supercells' structures, with our DFT code for their energies, our DFT code for the band edges and the permittivity, and pydefect 0.10.1 for the correction", "known_error": "Twenty-nine levels of Ti to Cu, nearly all in tetrahedral semiconductors, were 0.2 eV from measured ones on average, but both in gaps of over 3.5 eV were 0.8 too high; formation energies were 0.5 eV off for Schottky and Frenkel pairs, nearly all in halides, and a like calculation of neutral oxygen vacancies was 0.8 eV off. All those tests but the oxygen vacancies' had VASP's energies for the supercells, and not our DFT code's. The cells weren't relaxed again in our DFT code, which would usually change the energies only slightly. A capture's relaxation and emission peak are more sensitive to that."}, "notes": ["Charges from +3 to −1 were calculated, in a supercell of 84 atoms whose images lie 11.4 Å apart. There, at one mean-value k-point, away from Γ, VASP relaxed 32 defect structures with PBEsol, and then, with r²SCAN, the best at each charge that the defect held. A relaxation stops, often at its first step in the second functional, once it is predicted to gain under 4 meV more in the first or 8 meV in the second, and that gain is counted. One that runs out of steps may have up to 50 meV left. The size correction (after Kumagai and Oba) uses a static permittivity of 5.0 to 5.9 by axis.", "The remaining notes are on the crystal's structure and ground state.", "The gap in r²SCAN is typically 20 to 30% too narrow, by our tests."], "caution": "Some of these results are doubtful; see the notes after them.", "structure": {"cell": {"a": 5.237, "b": 8.87, "c": 9.76, "alpha": 75.36, "beta": 77.3, "gamma": 73.74}, "sites": [["Rb", "2i", 0.2079, 0.2064, 0.3213], ["Zn", "2i", 0.1144, 0.1166, 0.7734], ["Zn", "2i", 0.3094, 0.3887, 0.8883], ["H", "2i", 0.44, 0.5797, 0.5963], ["P", "2i", 0.17, 0.7443, 0.9506], ["P", "2i", 0.3876, 0.7471, 0.3862], ["O", "2i", 0.0282, 0.2686, 0.9021], ["O", "2i", 0.0706, 0.9046, 0.8528], ["O", "2i", 0.0849, 0.7971, 0.3863], ["O", "2i", 0.1475, 0.6116, 0.8823], ["O", "2i", 0.4285, 0.6951, 0.5493], ["O", "2i", 0.4557, 0.7265, 0.9757], ["O", "2i", 0.4732, 0.3983, 0.6844], ["O", "2i", 0.4834, 0.1119, 0.6801]], "relaxed_in": "r²SCAN", "starting_structure": "a measured one from the Crystallography Open Database"}, "values": {"host_band_gap_eV": 5.96, "stable_charges": [3, 2, 1, 0], "transition_levels": [{"charges": "+3/+2", "above_valence_band_eV": 0.13, "below_conduction_band_eV": 5.83}, {"charges": "+2/+1", "above_valence_band_eV": 1.65, "below_conduction_band_eV": 4.31}, {"charges": "+1/0", "above_valence_band_eV": 4.05, "below_conduction_band_eV": 1.91}], "formation_energy_with_fermi_level_at_valence_band_top_eV": {"+3": -3.73, "+2": -3.6, "+1": -1.95, "0": 2.1, "-1": 8.13}, "formation_energy_with_fermi_level_in_mid_gap_eV": 1.03, "growth_for_these_energies": {"favours_the_defect": "most", "chemical_potentials_from_elements_at_0_K_eV": {"V": -4.24, "Zn": -1.82}, "in_equilibrium_with": ["H₂ gas at 1000 K and 1 bar", "solid RbZn₄(PO₄)₃ (structure by analogy)", "solid RbVP₂O₇ from the Materials Project", "solid RbVO(PO₄) from OQMD"]}, "unpaired_electrons": {"+3": 0, "+2": 1, "+1": 2, "0": 3}, "capture_of_a_carrier": {"charge_before": 0, "captures": "hole", "zero_phonon_line_eV": 4.05, "relaxation_energy_eV": 1.48, "mean_phonon_energy_meV": 86, "huang_rhys_factor": 17.2, "classical_barrier_to_nonradiative_capture_eV": 1.11, "emission_peak_if_radiative_eV": 2.57, "emission_width_at_300_K_eV": 0.87}}, "ground_state": {"method": "r²SCAN", "program": "our DFT code", "energy_above_hull_meV_per_atom": 0, "magnetic_order": "none"}, "notes_on_the_results": {"notes": ["Aligned by the mean electrostatic potential, HSE06's valence-band top lies 0.91 eV below r²SCAN's, and its conduction-band bottom 0.40 eV above r²SCAN's, whose gap is 4.65 eV with the supercell's settings. Unless it is said below, a deep level stays put while those edges move, so its depth changes by that edge's shift.", "The formation energies and levels are from single points in our DFT code with r²SCAN, at the same k-point, on the structures that VASP relaxed: the perfect cell's and the defect's at charges of +3, +2, +1, 0 and −1. The elements' energies are our DFT code's too, as the chemical potentials are. The structures, the spins, the orbitals that decide which states count and the relaxation that follows a capture are VASP's. So are r²SCAN's own gap and band edges above, and the energy by which the perfect crystal traps a carrier, which therefore compares only roughly with the energies here.", "No negative state was found to be stable in the gap (though the crossing (0/−1) lies only 0.07 eV inside the conduction band).", "At a charge of +3, it has 5 O at 1.70 to 2.03 Å, where Zn had 4 O at 1.91 to 2.01 Å, and lies 0.3 Å off the site. At a charge of +2, with one unpaired electron and 89% of the atoms' spin on one V, it has 5 O at 1.74 to 2.05 Å, where Zn had 4 O at 1.91 to 2.01 Å, and lies 0.3 Å off the site. At a charge of +1, with two unpaired electrons and 97% of the atoms' spin on one V, it has 5 O at 1.88 to 2.24 Å, where Zn had 4 O at 1.91 to 2.01 Å, and lies 0.3 Å off the site. At a charge of 0, with three unpaired electrons and 98% of the atoms' spin on one V, it has 5 O at 2.03 to 2.22 Å, where Zn had 4 O at 1.91 to 2.01 Å, and lies 0.3 Å off the site.", "At a charge of 0 the defect can capture a hole from the valence-band top, which frees 4.05 eV. The atoms then move, by 3.6 amu^½ Å in mass-weighted distance, and give 1.48 eV to phonons, so the emission peaks at 2.57 eV. Of that relaxation, 0.44 eV is the correction for the cell's size, mostly for the ions' polarisation beyond it. The motion and its forces are only those within the cell. By the forces that set off that motion, the phonons' mean energy is 86 meV, and so the Huang–Rhys factor is 17. That makes the band 0.84 eV wide at half its height in the cold, and 0.87 eV at 300 K. The two states' parabolas cross 1.1 eV up, which is the classical barrier to capture without light. Any error in HSE06's gap passes into these energies. Stiff modes rule the phonons' mean energy, so the Huang–Rhys factor is a lower bound. This isn't the light of a transition within V's own d or f shells, which wasn't calculated. The hole is taken from its band's edge, though by this method it first traps itself in this crystal, by 0.84 eV, which would lower the zero-phonon line by as much. In our tests in GaN, this method's emission peaks were 0.15 to 0.9 eV too low.", "At a charge of 0 at least one starting structure didn't settle, or rearranged the whole cell, and is left out. It didn't settle on every site, so a lower one may have been missed. Where V has a partly filled d or f shell, its levels are less sure, since r²SCAN misplaces such a shell. That near the valence-band top, and at so high a charge, (+3/+2) may not lie in the gap at all, given the error of the correction for the cell's size.", "H₂ and O₂ are taken as no richer than at 1000 K and 1 bar, and all else is at 0 K. With the Fermi level less than 1.95 eV above the valence-band top its energy is below zero, so it would form until it had pushed the Fermi level back.", "The size correction reaches 2.8 eV, so the energy at a charge of +3 is less sure. The level (+3/+2) lies inside r²SCAN's own valence band, and would leave the gap if it moved with that edge to HSE06's. By this method, the last hole at a charge of +3 is bound hardly more deeply, if at all, than one that traps itself in the perfect crystal, which gains 0.84 eV with its self-interaction avoided. So it may belong or pass to the host, and that charge may not be stable. Only the nearest neighbours are listed, so longer bonds may be left out. HSE06 often makes so wide a gap too narrow, by a few tenths of an eV or, in the widest, by over 2 eV, so levels may lie further from one edge or both than is given, and one just inside the true gap may be missed. The edges' error also passes into the formation energies of charged states, and of those with a shallow or localised carrier."]}, "run_times": {"this_property": ["Our DFT code, r²SCAN single point (28 atoms, 24 k-points): 17 s on 4 vCPUs (AMD EPYC).", "Our DFT code, HSE06 single point with band energies (28 atoms, 18 k-points, bands at 1 k-point): 3.2 min on 16 vCPUs (AMD EPYC).", "Our DFT code, r²SCAN single point with band energies (28 atoms, 56 k-points, bands at 4 k-points): 9 s on 16 vCPUs (AMD EPYC).", "Our DFT code, r²SCAN DFPT Γ-point phonons, permittivity and Born charges with their ground state (28 atoms, 24 k-points, further k-points of its own for the field's response): 86 s on 16 vCPUs (AMD EPYC).", "pydefect, finite-size charge corrections, 31 runs: 2 to 4 s each on 4 vCPUs, summing to 76 s.", "Our DFT code, r²SCAN single point, 6 runs (84 atoms, 1 k-point): from 34 s to 91 s (spin-polarised, charged cell) on 4 vCPUs (Intel Xeon), summing to 5.8 min.", "Its runs, timed or not, include those on the perfect crystal, and any on an element, but not those behind its hull of competing phases."]}}